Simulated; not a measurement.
{"formula": "(O2)Pd2(HF)2(HF2)F8", "space_group": "P-1", "property": "relaxed structure and formation energy", "method": {"name": "r²SCAN+rVV10", "program": "dft", "known_error": "On molecular and organic crystals with hydrogen in our tests, none with a Hubbard U, it put 14 formation energies 0.1 eV per atom below their measured enthalpies, and made volumes 5% too small, on average. Its competing phases and elements may have used any of our builds. Put on one zero, their energies agreed within 0.13 meV per atom in nine of ten, but about one magnetic run in fifty ended in another state."}, "notes": ["The hull is built from a list of measured and predicted phases of these elements, in the same method. Most of those were relaxed by a learned potential and then loosely by DFT, which in a few left the potential's cell as it was.", "In our tests the cohesive energies of 22 transition metals missed by 0.4 eV per atom on average, and a compound carries its elements' errors in proportion.", "A label such as Pd1 counts that element's sites, in the structure's order.", "Our list of phases has no other structure of this formula, so none was compared.", "Where the moments lie on non-metals, the gap in r²SCAN+rVV10 can be far narrower than a hybrid functional's.", "r²SCAN+rVV10 can choose the wrong magnetic order, or give one to a crystal that really has none."], "caution": "Some of these results are doubtful; see the notes after them.", "structure": {"cell": {"a": 5.493, "b": 9.419, "c": 9.951, "alpha": 113.25, "beta": 103.26, "gamma": 102.01}, "sites": [["Pd", "2i", 0.0509, 0.245, 0.2936], ["Pd", "2i", 0.3418, 0.7761, 0.1917], ["O", "2i", 0.1665, 0.3628, 0.7226], ["O", "2i", 0.2988, 0.4672, 0.714], ["H", "2i", 0.123, 0.2879, 0.0552], ["H", "2i", 0.2975, 0.0621, 0.3783], ["H", "2i", 0.3384, 0.0264, 0.8706], ["F", "2i", 0.0262, 0.3101, 0.9475], ["F", "2i", 0.1281, 0.9922, 0.861], ["F", "2i", 0.1232, 0.7883, 0.5764], ["F", "2i", 0.2168, 0.4651, 0.4353], ["F", "2i", 0.2475, 0.9304, 0.358], ["F", "2i", 0.2279, 0.7087, 0.809], ["F", "2i", 0.2364, 0.2726, 0.1504], ["F", "2i", 0.2482, 0.6189, 0.2585], ["F", "2i", 0.3085, 0.1465, 0.6706], ["F", "2i", 0.346, 0.1946, 0.3979], ["F", "2i", 0.4381, 0.9426, 0.1232], ["F", "2i", 0.4345, 0.6297, 0.0393]], "relaxed_in": "r²SCAN+rVV10", "before_relaxation": {"source": "a calculated one from the Open Quantum Materials Database", "space_group": "P-1", "cell": {"a": 5.2, "b": 9.11, "c": 9.185, "alpha": 113.7, "beta": 99.65, "gamma": 102.66}, "sites": [["Pd", "2i", 0.0617, 0.2435, 0.299], ["Pd", "2i", 0.3425, 0.7739, 0.1917], ["O", "2i", 0.1661, 0.3646, 0.7058], ["O", "2i", 0.3385, 0.472, 0.7053], ["H", "2i", 0.1371, 0.2968, 0.0445], ["H", "2i", 0.3137, 0.0674, 0.3937], ["H", "2i", 0.3391, 0.0261, 0.8807], ["F", "2i", 0.0422, 0.3319, 0.9473], ["F", "2i", 0.1092, 0.9997, 0.8659], ["F", "2i", 0.1265, 0.7947, 0.5543], ["F", "2i", 0.2255, 0.4756, 0.4512], ["F", "2i", 0.2372, 0.9324, 0.375], ["F", "2i", 0.2384, 0.7136, 0.8052], ["F", "2i", 0.2573, 0.2691, 0.14], ["F", "2i", 0.2607, 0.6099, 0.2702], ["F", "2i", 0.2897, 0.1359, 0.6706], ["F", "2i", 0.3809, 0.2011, 0.4058], ["F", "2i", 0.4314, 0.9501, 0.1145], ["F", "2i", 0.4458, 0.6224, 0.0209]]}}, "values": {"formation_energy_eV_per_atom": -1.301, "energy_above_hull_meV_per_atom": 0, "cohesive_energy_eV_per_atom": 3.0, "band_gap_eV": 0.6, "gap_is_direct": true, "least_direct_gap_eV": 0.6, "density_g_per_cm3": 3.64, "volume_Å3_per_atom": 11.42, "magnetic_order": "ferromagnetic", "kind_of_order_is_decided_in_this_method": false, "net_moment_μB_per_formula_unit": 1.0, "dimensions_of_bonding": 1, "is_polar": false, "nearest_neighbours_Å": {"H–F": 1.09, "O–O": 1.14, "Pd–F": 1.85}, "neighbours": {"Pd1 and Pd2": "6 F at 1.85 to 2.00 Å [PdF₆ octahedron]", "O1 and O2": "1 O at 1.14 Å", "H1, H2 and H3": "2 F at 1.09 to 1.20 Å (172 to 179° apart)", "F1, F2, F5, F7, F10 and F11": "1 H at 1.09 to 1.20 Å and 1 Pd at 1.95 to 2.00 Å", "F3, F4, F6, F8, F9 and F12": "1 Pd at 1.85 to 1.88 Å"}, "lowest_mixture_of_other_formulas": [{"formula": "PdF4", "space_group": "I4_1md", "share_of_atoms": 0.526, "formation_energy_eV_per_atom": -1.389, "structure_is_from": "the Materials Project"}, {"formula": "HF", "space_group": "Cmc2_1", "share_of_atoms": 0.316, "formation_energy_eV_per_atom": -1.678, "structure_is_from": "our own calculations"}, {"formula": "OF", "space_group": "C2", "share_of_atoms": 0.105, "formation_energy_eV_per_atom": -0.121, "structure_is_from": "Alexandria"}, {"formula": "O2", "space_group": "C2/m", "share_of_atoms": 0.053, "formation_energy_eV_per_atom": -0.068, "structure_is_from": "the Materials Project"}], "energy_above_that_mixture_meV_per_atom": -24}, "notes_on_the_results": {"notes": ["DFT reaches this structure both by itself and after a learned potential has taken the relaxation's first steps. No distortion of lower symmetry was looked for, except any that an order of spins or orbitals brings, so the crystal may be unstable against one.", "The lowest orders that were compared lie within 1 meV per magnetic atom of each other, so in this method the crystal would order only below about 10 K, if at all, unless other pairs of spins couple more strongly.", "The strongest bonds, judged by their lengths, form chains and separate O₂ groups, and the shortest contact between those is O–F at 2.25 Å.", "The formation energy is relative to fcc Pd (ferromagnetic in r²SCAN+rVV10, unlike the real metal; the moments lower that metal by about 10 meV per Pd atom), O₂ molecules, H₂ molecules and F₂ molecules.", "The magnetic order is undecided, since the lowest states are too close to rank with confidence.", "The band gap is direct, at Γ. Both edges of the gap belong to the majority spin. The conduction bands are as low at the zone-boundary point k = (0, 0.5, 0), to within 0.01 eV. Here k is in the reciprocal axes of the conventional cell."]}, "run_times": {"relaxation_and_ground_state": ["The learned potential PET-MAD, first guess at the structure, which DFT may not use (38 atoms): 14 s on 4 vCPUs (AMD EPYC).", "r²SCAN+rVV10 single point, 35 runs: from 12 s (38 atoms, 36 k-points, spin-polarised) to 99 s (38 atoms, 96 k-points, spin-polarised) on 16 vCPUs, summing to 26 min.", "r²SCAN+rVV10 relaxation, 7 runs (spin-polarised): from 30 s (38 atoms, 96 k-points, 2 steps) to 6.5 min (76 atoms, 36 k-points, 15 steps) on 16 vCPUs, summing to 12 min.", "r²SCAN+rVV10 single point (38 atoms, 54 k-points, spin-polarised, light settings): 52 s on 16 vCPUs (Intel Xeon).", "r²SCAN+rVV10 single point with band energies, 2 runs (38 atoms, 96 k-points, spin-polarised): 62 s (bands at 44 k-points) and 95 s (bands at 184 k-points) on 16 vCPUs (Intel Xeon).", "Together these used 11 vCPU-hours."]}}